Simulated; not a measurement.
{"formula": "Y2InGa9", "space_group": "P4/mmm", "property": "Bader charges", "method": {"name": "r²SCAN, with Bader's analysis of the density", "program": "our DFT code", "known_error": "In our tests on over 100 crystals, our DFT code's and VASP's mean charges of an element differed by 0.01 e in the median, and by about 0.3 e at most, in perchlorates, where our DFT code's match a calculation with all the electrons."}, "notes": ["Sites are numbered by element in the order of the structure's list, and are given only where an element's atoms differ by 0.05 e or more.", "A Bader charge is not an oxidation state: in a salt it's usually smaller, and in an alloy it also counts how the atoms share the space.", "Our own script averages the atoms' charges, and gives any maximum of the density on a bond between two like atoms of a non-metal or metalloid to those atoms.", "Electrons between the atoms, as in an electride, count as an atom's unless the density has a maximum there."], "structure": {"cell": {"a": 4.238, "c": 13.072}, "sites": [["Y", "2g", 0, 0, 0.3374], ["In", "1a", 0, 0, 0], ["Ga", "1c", 0.5, 0.5, 0], ["Ga", "2e", 0, 0.5, 0.5], ["Ga", "2h", 0.5, 0.5, 0.344], ["Ga", "4i", 0, 0.5, 0.1673]], "relaxed_in": "r²SCAN", "starting_structure": "a calculated one from the Alexandria database"}, "values": {"mean_charges_e": {"Y": 1.5, "In": 0.22, "Ga": -0.36}, "charges_of_unlike_sites_e": {"Ga1": -0.13, "Ga2": -0.51, "Ga3": -0.53, "Ga4": -0.25}, "mean_basin_volumes_Å3": {"Y": 15.4, "In": 20.8, "Ga": 20.4}}, "ground_state": {"method": "r²SCAN", "program": "our DFT code", "energy_above_hull_meV_per_atom": 129, "magnetic_order": "none"}, "run_times": {"this_property": ["Our DFT code, r²SCAN single point with Bader charges (12 atoms, 392 k-points): 50 s on 4 vCPUs (Intel Xeon)."]}}